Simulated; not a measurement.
{"formula": "Li3BO3", "space_group": "P2_1/c", "property": "infrared spectrum", "method": {"name": "r²SCAN, from the harmonic vibrations at Γ and the Born charges", "program": "dft", "known_error": "In our tests of r²SCAN on 200 measured infrared and Raman lines of 41 crystals, half of the frequencies were within 1.6% and nine in ten within 7%, soft ones worst, but no intensity was compared with a measurement."}, "notes": ["By symmetry, the optical modes are 21Ag + 21Bg, seen in Raman spectra alone; and 20Au + 19Bu, seen in infrared spectra alone.", "Only a few kinds of bond are examined in naming a mode's motion, so it may also stretch others.", "The lines are at their harmonic, transverse frequencies. Stability away from Γ wasn't calculated. Intensities are areas, averaged over directions and for a mole of the formula as it's written. A relative one has the largest as 100, and is null where symmetry forbids the line. Brackets give the direction of the field that is absorbed. Only the main shares of the kinetic energy are given.", "The remaining notes are on the crystal's structure and ground state.", "The gap in r²SCAN is typically 20 to 30% too narrow, by our tests."], "structure": {"cell": {"a": 3.24, "b": 9.143, "c": 8.272, "beta": 101}, "sites": [["Li", "4e", 0.0087, 0.2324, 0.4826], ["Li", "4e", 0.2239, 0.0231, 0.8879], ["Li", "4e", 0.4076, 0.5729, 0.8671], ["B", "4e", 0.302, 0.1861, 0.2458], ["O", "4e", 0.1363, 0.1736, 0.7215], ["O", "4e", 0.2725, 0.0935, 0.1118], ["O", "4e", 0.4728, 0.1375, 0.4015]], "relaxed_in": "r²SCAN", "starting_structure": "a measured one from the Crystallography Open Database"}, "values": {"infrared_active_lines": 39, "strongest_line_cm-1": 1273, "its_intensity_km_per_mol": 920, "total_intensity_km_per_mol": 4060, "highest_polar_longitudinal_frequency_cm-1": 1406, "lines": [{"frequency_cm-1": 120, "symmetry": "Ag", "relative_intensity": null, "raman_active": true, "kinetic_energy": "O 67%, Li 23%", "motion": "shifts BO₃ groups"}, {"frequency_cm-1": 125, "symmetry": "Au (∥ b)", "relative_intensity": 0, "raman_active": false, "kinetic_energy": "O 66%, Li 29%"}, {"frequency_cm-1": 136, "symmetry": "Au (∥ b)", "relative_intensity": 0, "raman_active": false, "kinetic_energy": "O 73%, Li 26%", "motion": "turns BO₃ groups"}, {"frequency_cm-1": 139, "symmetry": "Ag", "relative_intensity": null, "raman_active": true, "kinetic_energy": "O 66%, Li 21%", "motion": "shifts BO₃ groups"}, {"frequency_cm-1": 144, "symmetry": "Bg", "relative_intensity": null, "raman_active": true, "kinetic_energy": "O 71%, Li 28%", "motion": "turns BO₃ groups"}, {"frequency_cm-1": 177, "symmetry": "Bu (⊥ b)", "relative_intensity": 0, "raman_active": false, "kinetic_energy": "O 80%, Li 20%", "motion": "turns BO₃ groups"}, {"frequency_cm-1": 189, "symmetry": "Bg", "relative_intensity": null, "raman_active": true, "kinetic_energy": "O 71%, B 16%", "motion": "shifts BO₃ groups"}, {"frequency_cm-1": 190, "symmetry": "Au (∥ b)", "relative_intensity": 0, "raman_active": false, "kinetic_energy": "O 78%, Li 21%", "motion": "turns BO₃ groups"}, {"frequency_cm-1": 192, "symmetry": "Ag", "relative_intensity": null, "raman_active": true, "kinetic_energy": "O 74%", "motion": "shifts BO₃ groups"}, {"frequency_cm-1": 202, "symmetry": "Bu (⊥ b)", "relative_intensity": 8, "raman_active": false, "kinetic_energy": "O 57%, Li 42%"}, {"frequency_cm-1": 221, "symmetry": "Ag", "relative_intensity": null, "raman_active": true, "kinetic_energy": "O 78%, Li 16%", "motion": "turns BO₃ groups"}, {"frequency_cm-1": 229, "symmetry": "Au (∥ b)", "relative_intensity": 0, "raman_active": false, "kinetic_energy": "O 80%", "motion": "shifts BO₃ groups"}, {"frequency_cm-1": 233, "symmetry": "Bg", "relative_intensity": null, "raman_active": true, "kinetic_energy": "O 69%, Li 31%", "motion": "turns BO₃ groups"}, {"frequency_cm-1": 244, "symmetry": "Bu (⊥ b)", "relative_intensity": 5, "raman_active": false, "kinetic_energy": "O 72%, Li 16%", "motion": "shifts BO₃ groups"}, {"frequency_cm-1": 251, "symmetry": "Ag", "relative_intensity": null, "raman_active": true, "kinetic_energy": "O 84%", "motion": "turns BO₃ groups"}, {"frequency_cm-1": 257, "symmetry": "Bg", "relative_intensity": null, "raman_active": true, "kinetic_energy": "O 90%", "motion": "turns BO₃ groups"}, {"frequency_cm-1": 261, "symmetry": "Bg", "relative_intensity": null, "raman_active": true, "kinetic_energy": "O 70%, Li 15%", "motion": "shifts BO₃ groups"}, {"frequency_cm-1": 263, "symmetry": "Ag", "relative_intensity": null, "raman_active": true, "kinetic_energy": "O 75%, Li 22%", "motion": "turns BO₃ groups"}, {"frequency_cm-1": 264, "symmetry": "Bu (⊥ b)", "relative_intensity": 2, "raman_active": false, "kinetic_energy": "O 82%", "motion": "turns BO₃ groups"}, {"frequency_cm-1": 283, "symmetry": "Au (∥ b)", "relative_intensity": 3, "raman_active": false, "kinetic_energy": "O 73%, B 17%", "motion": "shifts BO₃ groups"}, {"frequency_cm-1": 292, "symmetry": "Bg", "relative_intensity": null, "raman_active": true, "kinetic_energy": "O 61%, Li 26%", "motion": "shifts BO₃ groups"}, {"frequency_cm-1": 304, "symmetry": "Au (∥ b)", "relative_intensity": 3, "raman_active": false, "kinetic_energy": "Li 82%, O 16%"}, {"frequency_cm-1": 304, "symmetry": "Ag", "relative_intensity": null, "raman_active": true, "kinetic_energy": "Li 75%, O 22%"}, {"frequency_cm-1": 335, "symmetry": "Bu (⊥ b)", "relative_intensity": 9, "raman_active": false, "kinetic_energy": "Li 49%, O 48%"}, {"frequency_cm-1": 349, "symmetry": "Bu (⊥ b)", "relative_intensity": 11, "raman_active": false, "kinetic_energy": "Li 87%"}, {"frequency_cm-1": 352, "symmetry": "Bg", "relative_intensity": null, "raman_active": true, "kinetic_energy": "Li 59%, O 31%"}, {"frequency_cm-1": 368, "symmetry": "Au (∥ b)", "relative_intensity": 13, "raman_active": false, "kinetic_energy": "Li 86%"}, {"frequency_cm-1": 371, "symmetry": "Bg", "relative_intensity": null, "raman_active": true, "kinetic_energy": "Li 79%, O 19%"}, {"frequency_cm-1": 378, "symmetry": "Ag", "relative_intensity": null, "raman_active": true, "kinetic_energy": "Li 78%, O 20%"}, {"frequency_cm-1": 394, "symmetry": "Bu (⊥ b)", "relative_intensity": 31, "raman_active": false, "kinetic_energy": "Li 82%"}, {"frequency_cm-1": 398, "symmetry": "Au (∥ b)", "relative_intensity": 0, "raman_active": false, "kinetic_energy": "Li 78%, O 22%"}, {"frequency_cm-1": 406, "symmetry": "Au (∥ b)", "relative_intensity": 3, "raman_active": false, "kinetic_energy": "Li 87%"}, {"frequency_cm-1": 411, "symmetry": "Bu (⊥ b)", "relative_intensity": 4, "raman_active": false, "kinetic_energy": "Li 82%, O 17%"}, {"frequency_cm-1": 417, "symmetry": "Bg", "relative_intensity": null, "raman_active": true, "kinetic_energy": "Li 82%, O 16%"}, {"frequency_cm-1": 418, "symmetry": "Ag", "relative_intensity": null, "raman_active": true, "kinetic_energy": "Li 90%"}, {"frequency_cm-1": 435, "symmetry": "Ag", "relative_intensity": null, "raman_active": true, "kinetic_energy": "Li 88%"}, {"frequency_cm-1": 441, "symmetry": "Bg", "relative_intensity": null, "raman_active": true, "kinetic_energy": "Li 83%"}, {"frequency_cm-1": 444, "symmetry": "Bg", "relative_intensity": null, "raman_active": true, "kinetic_energy": "Li 93%"}, {"frequency_cm-1": 447, "symmetry": "Bu (⊥ b)", "relative_intensity": 16, "raman_active": false, "kinetic_energy": "Li 85%"}, {"frequency_cm-1": 452, "symmetry": "Ag", "relative_intensity": null, "raman_active": true, "kinetic_energy": "Li 85%"}, {"frequency_cm-1": 458, "symmetry": "Au (∥ b)", "relative_intensity": 0, "raman_active": false, "kinetic_energy": "Li 81%, O 19%"}, {"frequency_cm-1": 467, "symmetry": "Au (∥ b)", "relative_intensity": 4, "raman_active": false, "kinetic_energy": "Li 80%, O 18%"}, {"frequency_cm-1": 471, "symmetry": "Bu (⊥ b)", "relative_intensity": 14, "raman_active": false, "kinetic_energy": "Li 81%, O 16%"}, {"frequency_cm-1": 480, "symmetry": "Bg", "relative_intensity": null, "raman_active": true, "kinetic_energy": "Li 86%"}, {"frequency_cm-1": 485, "symmetry": "Ag", "relative_intensity": null, "raman_active": true, "kinetic_energy": "Li 89%"}, {"frequency_cm-1": 486, "symmetry": "Bu (⊥ b)", "relative_intensity": 39, "raman_active": false, "kinetic_energy": "Li 84%, O 15%"}, {"frequency_cm-1": 498, "symmetry": "Au (∥ b)", "relative_intensity": 4, "raman_active": false, "kinetic_energy": "Li 78%, O 20%"}, {"frequency_cm-1": 498, "symmetry": "Bg", "relative_intensity": null, "raman_active": true, "kinetic_energy": "Li 88%"}, {"frequency_cm-1": 502, "symmetry": "Ag", "relative_intensity": null, "raman_active": true, "kinetic_energy": "Li 86%"}, {"frequency_cm-1": 507, "symmetry": "Bu (⊥ b)", "relative_intensity": 2, "raman_active": false, "kinetic_energy": "Li 88%"}, {"frequency_cm-1": 520, "symmetry": "Au (∥ b)", "relative_intensity": 6, "raman_active": false, "kinetic_energy": "Li 72%, O 26%"}, {"frequency_cm-1": 520, "symmetry": "Ag", "relative_intensity": null, "raman_active": true, "kinetic_energy": "Li 87%"}, {"frequency_cm-1": 525, "symmetry": "Bg", "relative_intensity": null, "raman_active": true, "kinetic_energy": "Li 82%"}, {"frequency_cm-1": 543, "symmetry": "Au (∥ b)", "relative_intensity": 40, "raman_active": false, "kinetic_energy": "Li 85%"}, {"frequency_cm-1": 561, "symmetry": "Ag", "relative_intensity": null, "raman_active": true, "kinetic_energy": "Li 95%"}, {"frequency_cm-1": 562, "symmetry": "Bu (⊥ b)", "relative_intensity": 1, "raman_active": false, "kinetic_energy": "Li 68%, O 30%"}, {"frequency_cm-1": 585, "symmetry": "Bg", "relative_intensity": null, "raman_active": true, "kinetic_energy": "Li 50%, O 48%"}, {"frequency_cm-1": 624, "symmetry": "Bu (⊥ b)", "relative_intensity": 0, "raman_active": false, "kinetic_energy": "O 85%", "motion": "bends BO₃ groups"}, {"frequency_cm-1": 626, "symmetry": "Ag", "relative_intensity": null, "raman_active": true, "kinetic_energy": "O 85%", "motion": "bends BO₃ groups"}, {"frequency_cm-1": 636, "symmetry": "Bg", "relative_intensity": null, "raman_active": true, "kinetic_energy": "Li 52%, O 44%"}, {"frequency_cm-1": 640, "symmetry": "Ag", "relative_intensity": null, "raman_active": true, "kinetic_energy": "O 83%", "motion": "bends BO₃ groups"}, {"frequency_cm-1": 643, "symmetry": "Bg", "relative_intensity": null, "raman_active": true, "kinetic_energy": "O 81%, Li 16%", "motion": "bends BO₃ groups"}, {"frequency_cm-1": 648, "symmetry": "Au (∥ b)", "relative_intensity": 0, "raman_active": false, "kinetic_energy": "O 79%, Li 18%", "motion": "bends BO₃ groups"}, {"frequency_cm-1": 659, "symmetry": "Au (∥ b)", "relative_intensity": 0, "raman_active": false, "kinetic_energy": "O 67%, Li 22%", "motion": "bends BO₃ groups"}, {"frequency_cm-1": 674, "symmetry": "Bu (⊥ b)", "relative_intensity": 2, "raman_active": false, "kinetic_energy": "O 58%, Li 32%", "motion": "bends BO₃ groups"}, {"frequency_cm-1": 738, "symmetry": "Bg", "relative_intensity": null, "raman_active": true, "kinetic_energy": "B 78%, O 20%", "motion": "bends BO₃ groups"}, {"frequency_cm-1": 738, "symmetry": "Ag", "relative_intensity": null, "raman_active": true, "kinetic_energy": "B 77%, O 20%", "motion": "bends BO₃ groups"}, {"frequency_cm-1": 741, "symmetry": "Bu (⊥ b)", "relative_intensity": 20, "raman_active": false, "kinetic_energy": "B 71%, O 24%", "motion": "bends BO₃ groups"}, {"frequency_cm-1": 741, "symmetry": "Au (∥ b)", "relative_intensity": 0, "raman_active": false, "kinetic_energy": "B 74%, O 21%", "motion": "bends BO₃ groups"}, {"frequency_cm-1": 931, "symmetry": "Ag", "relative_intensity": null, "raman_active": true, "kinetic_energy": "O 99%", "motion": "stretches B–O symmetrically"}, {"frequency_cm-1": 938, "symmetry": "Au (∥ b)", "relative_intensity": 0, "raman_active": false, "kinetic_energy": "O 94%", "motion": "stretches B–O symmetrically"}, {"frequency_cm-1": 944, "symmetry": "Bg", "relative_intensity": null, "raman_active": true, "kinetic_energy": "O 96%", "motion": "stretches B–O symmetrically"}, {"frequency_cm-1": 949, "symmetry": "Bu (⊥ b)", "relative_intensity": 0, "raman_active": false, "kinetic_energy": "O 94%", "motion": "stretches B–O symmetrically"}, {"frequency_cm-1": 1223, "symmetry": "Ag", "relative_intensity": null, "raman_active": true, "kinetic_energy": "B 74%, O 26%", "motion": "stretches B–O antisymmetrically"}, {"frequency_cm-1": 1242, "symmetry": "Au (∥ b)", "relative_intensity": 76, "raman_active": false, "kinetic_energy": "B 74%, O 24%", "motion": "stretches B–O antisymmetrically"}, {"frequency_cm-1": 1261, "symmetry": "Bu (⊥ b)", "relative_intensity": 16, "raman_active": false, "kinetic_energy": "B 74%, O 25%", "motion": "stretches B–O antisymmetrically"}, {"frequency_cm-1": 1273, "symmetry": "Bu (⊥ b)", "relative_intensity": 100, "raman_active": false, "kinetic_energy": "B 75%, O 24%", "motion": "stretches B–O antisymmetrically"}, {"frequency_cm-1": 1320, "symmetry": "Au (∥ b)", "relative_intensity": 7, "raman_active": false, "kinetic_energy": "B 74%, O 25%", "motion": "stretches B–O antisymmetrically"}, {"frequency_cm-1": 1332, "symmetry": "Ag", "relative_intensity": null, "raman_active": true, "kinetic_energy": "B 72%, O 26%", "motion": "stretches B–O antisymmetrically"}, {"frequency_cm-1": 1362, "symmetry": "Bg", "relative_intensity": null, "raman_active": true, "kinetic_energy": "B 70%, O 29%", "motion": "stretches B–O antisymmetrically"}, {"frequency_cm-1": 1386, "symmetry": "Bg", "relative_intensity": null, "raman_active": true, "kinetic_energy": "B 71%, O 28%", "motion": "stretches B–O antisymmetrically"}]}, "ground_state": {"method": "r²SCAN", "program": "dft", "energy_above_hull_meV_per_atom": 0, "magnetic_order": "none"}, "notes_on_the_results": {"notes": ["The Born charges, as means over directions and each element's atoms, are 1.01 for Li, 1.89 for B and −1.64 for O. A line's dipole needn't follow from the mean Born charges, since their principal values run from 0.73 to 2.51 for B and from −2.34 to −1.18 for O."]}, "run_times": {"this_property": ["r²SCAN DFPT Γ-point phonons, permittivity and Born charges with their ground state (28 atoms, 48 k-points, further k-points of its own for the field's response): 37 s on 16 vCPUs (AMD EPYC)."]}}